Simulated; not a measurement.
{"formula": "ScMoFe", "space_group": "Imma", "property": "magnetic moments under pressure", "method": {"name": "r²SCAN, from cells of slightly less and more volume with the shape and atoms relaxed, at 0 K", "program": "dft", "known_error": "In our tests of r²SCAN on three strongly magnetic metals, the net moment's fall with pressure was within 12% of the measured one in two of them, but three times too small in YFe₂, and in 29 crystals whose d ln m/d ln V was 1 or more, another meta-GGA found no magnetic order in half, and typically differed by a factor of two in the rest."}, "notes": ["The remaining notes are on the crystal's structure and ground state.", "r²SCAN puts the magnetic metals Cr, Fe and Co too low in energy beside many of their compounds, so one that has been made can seem unstable, most of all where that element is among its competing phases.", "r²SCAN can give a metal moments that are too large, or that the real one lacks, and can choose the wrong order."], "values": {"log_moment_slope_with_log_volume": 1.59, "hydrostatic_bulk_modulus_GPa": 126}, "structure": {"cell": {"a": 5.125, "b": 5.227, "c": 7.364}, "sites": [["Sc", "4e", 0, 0.25, 0.6262], ["Mo", "4c", 0.25, 0.25, 0.25], ["Fe", "4a", 0, 0, 0]], "relaxed_in": "r²SCAN", "starting_structure": "a calculated one from the Alexandria database"}, "ground_state": {"method": "r²SCAN", "program": "dft", "energy_above_hull_meV_per_atom": 81, "magnetic_order": "antiferromagnetic"}, "notes_on_the_results": {"notes": ["With 2% less and more volume (steps of 0.02 in ln V), and the shape and atoms relaxed, in the same magnetic order, the pressure changes by +2.62 and −2.41 GPa, which is a bulk modulus of 126 GPa. Each 1% of volume changes a by 0.17%, b by 0.45% and c by 0.38%.", "The integral of the spin density's size, which is 1.11 μB per atom, changes by −3.29% when squeezed and by +3.07% when stretched, so d ln m/d ln V is 1.59."]}, "run_times": {"this_property": ["r²SCAN relaxation in a fixed cell, 8 runs (12 atoms, 480 k-points, spin-polarised): from 21 s (2 steps) to 46 s (3 steps) on 16 vCPUs, summing to 3.6 min."]}}